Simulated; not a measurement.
{"formula": "CuHgI3", "space_group": "C2/m", "property": "orbital make-up of the electronic states", "method": {"name": "r²SCAN+rVV10, with Löwdin's projections of the states", "program": "our DFT code", "known_error": "In our tests on 61 crystals, our DFT code and VASP agreed within 0.05 eV on a centre and 1 point on a share nine times in ten, but another choice of orbitals often changes a share by 10 to 60% of itself, and typically moves a centre by 0.1 eV, or by 0.3 for an early metal's d and 0.7 for a metal's p."}, "notes": ["Our DFT code projects the states on free atoms' orbitals, made orthogonal by Löwdin's method, and our own script averages over energy, so counts and shares are approximate.", "A shell's centre is the mean energy of the middle 80% of its filled states, over all its element's atoms, and its marks are the means around their 10% and 90% points. Its count includes its share of the bonds, so a formally empty shell has one too.", "Energies are from the valence-band top, and states are counted down to −12 eV, or −17 for Hg 5d and I 5p. A shell may have gaps between its marks, so its centre is a mean and needn't be a level. Weight in a distant band can pull a mark far out, and the centre too.", "The shares of the highest filled and the lowest empty state are means over any states that are degenerate with them. Those within 0.3 eV can differ, since a flatter band nearby can outweigh that state.", "These states are calculated without spin–orbit coupling, which would split Hg 5d and I 5p.", "The remaining notes are on the crystal's structure and ground state.", "r²SCAN binds monovalent Cu in halides too weakly against divalent Cu and the metal, by 0.3 to 0.5 eV for each Cu atom in our tests against measurement. So it makes the real CuCl, CuBr and CuI unstable, and halides with less Cu too stable.", "r²SCAN+rVV10 puts Cu's and Ag's filled d levels too high, so such a compound's gap is typically 1 to 2 eV too narrow, and can close."], "caution": "Some of these results are doubtful; see the notes after them.", "structure": {"cell": {"a": 14.096, "b": 4.289, "c": 11.97, "beta": 97.86}, "sites": [["Cu", "4i", 0.1974, 0, 0.3173], ["Hg", "4i", 0.4107, 0, 0.219], ["I", "4i", 0.1319, 0, 0.9322], ["I", "4i", 0.3601, 0, 0.432], ["I", "4i", 0.3769, 0, 0.767]], "relaxed_in": "r²SCAN+rVV10", "starting_structure": "a calculated one from the Alexandria database"}, "values": {"filled_shells": {"Cu 3d": {"electrons_per_atom": 9.9, "centre_eV": -1.43, "lower_mark_eV": -3.0, "upper_mark_eV": -0.7}, "Hg 5d": {"electrons_per_atom": 10.0, "centre_eV": -7.19, "lower_mark_eV": -7.4, "upper_mark_eV": -6.4}, "I 5p": {"electrons_per_atom": 5.4, "centre_eV": -2.78, "lower_mark_eV": -5.1, "upper_mark_eV": -1.0}}, "shares_within_0.3_eV_of_the_valence_band_top_percent": {"Cu 3d": 52, "I 5p": 46, "the rest": 2}, "shares_within_0.3_eV_of_the_conduction_band_bottom_percent": {"I 5p": 41, "Cu 3d": 3, "the rest": 56}, "shares_of_the_highest_filled_state_percent": {"I 5p": 50, "Cu 3d": 49, "Hg 5d": 1, "the rest": 1}, "shares_of_the_lowest_empty_state_percent": {"I 5p": 35, "Cu 3d": 5, "the rest": 59}}, "ground_state": {"method": "r²SCAN+rVV10", "program": "our DFT code", "energy_above_hull_meV_per_atom": 61, "magnetic_order": "none"}, "notes_on_the_results": {"notes": ["The rest of the states lies in shells that aren't named, such as most elements' outer s, or in no orbital, as between the atoms. At the conduction-band bottom it is so large that the named shells are a poor description. Most metals' empty p shells aren't projected on, so their neighbours' counts and shares take in part of that weight."]}, "run_times": {"this_property": ["Our DFT code, r²SCAN+rVV10 single point with density of states (10 atoms, 108 k-points, 980-point k-mesh for the density of states): 61 s on 16 vCPUs (Intel Xeon)."]}}